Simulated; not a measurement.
{"formula": "Sc2MnPtC", "space_group": "P4/mmm", "property": "relaxed structure and formation energy", "method": {"name": "r²SCAN", "program": "our DFT code", "known_error": "On magnetic metals in our tests, it missed measured formation enthalpies by 0.08 eV per atom and volumes by 2% on average. Its competing phases and elements may have used any of our builds. Put on one zero, their energies agreed within 0.13 meV per atom in nine of ten, but about one magnetic run in fifty ended in another state."}, "notes": ["A learned potential took the relaxation's first steps, and DFT finished it. No distortion of lower symmetry was looked for, except any that an order of spins or orbitals brings, so the crystal may be unstable against one.", "The values with spin–orbit coupling rest on a further run, with no atom moved and the spins started along c. All the others leave it out. In our tests on six compounds, our DFT code and VASP differed by 0.01 eV per atom on average in the coupling's effect on the formation energy.", "The hull is built from a list of measured and predicted phases of these elements, in the same method. Most of those were relaxed by a learned potential and then loosely by DFT, which in a few left the potential's cell as it was.", "In our tests the cohesive energies of 22 transition metals missed by 0.4 eV per atom on average, and a compound carries its elements' errors in proportion.", "The states at the Fermi level are averaged over about 0.1 eV.", "Our list of phases has no other structure of this formula, so none was compared.", "r²SCAN can give a metal moments that are too large, or that the real one lacks, and can choose the wrong order."], "structure": {"cell": {"a": 4.48, "c": 3.841}, "sites": [["Sc", "2e", 0, 0.5, 0.5], ["Mn", "1a", 0, 0, 0], ["Pt", "1c", 0.5, 0.5, 0], ["C", "1b", 0, 0, 0.5]], "relaxed_in": "r²SCAN", "before_relaxation": {"source": "a calculated one from the Alexandria database", "space_group": "P4/mmm", "cell": {"a": 4.519, "c": 3.684}, "sites": [["Sc", "2e", 0, 0.5, 0.5], ["Mn", "1a", 0, 0, 0], ["Pt", "1c", 0.5, 0.5, 0], ["C", "1b", 0, 0, 0.5]]}}, "values": {"formation_energy_eV_per_atom": -0.79, "energy_above_hull_meV_per_atom": 0, "cohesive_energy_eV_per_atom": 5.71, "band_gap_eV": 0.0, "states_at_fermi_level_per_eV_per_atom": 0.33, "unenhanced_sommerfeld_coefficient_mJ_per_K2_per_mol_of_atoms": 0.78, "density_g_per_cm3": 7.58, "volume_Å3_per_atom": 15.42, "magnetic_order": "antiferromagnetic", "kind_of_order_is_decided_in_this_method": true, "net_moment_μB_per_formula_unit": 0.0, "formation_energy_with_spin_orbit_eV_per_atom": -0.78, "band_gap_with_spin_orbit_eV": 0.0, "states_at_fermi_level_with_spin_orbit_per_eV_per_atom": 0.32, "dimensions_of_bonding": 3, "is_polar": false, "nearest_neighbours_Å": {"Mn–C": 1.92, "Sc–C": 2.24, "Sc–Pt": 2.95}, "neighbours": {"Sc": "2 C at 2.24 Å (180° apart), 4 Mn at 2.95 Å, 4 Pt at 2.95 Å and 4 Sc at 3.17 Å", "Mn": "2 C at 1.92 Å (180° apart), 8 Sc at 2.95 Å and 4 Pt at 3.17 Å", "Pt": "8 Sc at 2.95 Å and 4 Mn at 3.17 Å [cuboctahedron]", "C": "2 Mn at 1.92 Å (180° apart) and 4 Sc at 2.24 Å [CMn₂Sc₄ octahedron]"}, "shortest_distances_of_other_pairs_Å": {"Mn–Mn": 3.84, "Pt–Pt": 3.84}, "lowest_mixture_of_other_formulas": [{"formula": "ScPt", "space_group": "Cmcm", "share_of_atoms": 0.4, "formation_energy_eV_per_atom": -1.32, "structure_is_from": "OQMD"}, {"formula": "Sc3MnC4", "space_group": "Immm", "share_of_atoms": 0.229, "formation_energy_eV_per_atom": -0.554, "structure_is_by_analogy": true}, {"formula": "Sc4C3", "space_group": "I-43d", "share_of_atoms": 0.2, "formation_energy_eV_per_atom": -0.641, "structure_is_from": "the Materials Project"}, {"formula": "Mn", "share_of_atoms": 0.171}], "energy_above_that_mixture_meV_per_atom": -7}, "notes_on_the_results": {"notes": ["The formation energy is relative to hcp Sc (ferromagnetic in r²SCAN, unlike the real metal; the moments lower that metal by about 40 meV per Sc atom), antiferromagnetic δ-Mn (lower in r²SCAN than its usual form), fcc Pt and graphite.", "The ScPt in the mixture lies 15 meV per atom below a measured form, which is in space group Pm-3m (COD 1523662)."]}, "run_times": {"relaxation_and_ground_state": ["The learned potential PET-OMat, first guess at the structure, which DFT may not use (5 atoms): 10 s on 4 vCPUs (AMD EPYC).", "Our DFT code, r²SCAN single point, 13 runs: from 6 s (5 atoms, 504 k-points, light settings) to 24 s (10 atoms, 252 k-points, spin-polarised, light settings) on 4 vCPUs (AMD EPYC), summing to 3.0 min.", "Our DFT code, r²SCAN single point, 4 runs (spin-polarised): from 15 s (20 atoms, 126 k-points, light settings) to 24 s (20 atoms, 180 k-points, light settings) on 16 vCPUs (AMD EPYC), summing to 76 s.", "Our DFT code, r²SCAN relaxation, 2 runs (5 atoms, 6 steps): 8 s (448 k-points) and 14 s (490 k-points, spin-polarised) on 4 vCPUs (AMD EPYC).", "Our DFT code, r²SCAN relaxation, 3 runs (10 atoms, spin-polarised): from 14 s (250 k-points, 5 steps) to 22 s (588 k-points, 4 steps) on 16 vCPUs (AMD EPYC), summing to 54 s.", "Our DFT code, r²SCAN single point with band energies (10 atoms, 588 k-points, bands at 247 k-points, spin-polarised): 22 s on 16 vCPUs (AMD EPYC).", "Our DFT code, r²SCAN single point with density of states (10 atoms, 128 k-points, 1,024-point k-mesh for the density of states, spin-polarised): 12 s on 16 vCPUs (AMD EPYC).", "Our DFT code, r²SCAN+SOC single point with density of states (10 atoms, 128 k-points, 1,024-point k-mesh for the density of states): 38 s on 16 vCPUs (AMD EPYC).", "Together these used 68 vCPU-minutes."]}}